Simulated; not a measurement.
{"material": "amorphous Ti₀.₆Sc₀.₄O₁.₃₁N₀.₃₃ on Si", "family": "amorphous insulators on silicon, germanium and other cubic channels", "design": {"channel": "Si", "host": "Ti", "guest": "Sc", "share": 0.4, "nitrogen": 0.2}, "what": "one periodic stack of amorphous Ti₀.₆Sc₀.₄O₁.₃₁N₀.₃₃ and Si(001), with two interfaces", "formula": "Sc18Ti27N18O70Si88", "method": "A stack is periodic, with two abrupt interfaces on Si(001), and has no native oxide, interlayer, hydrogen or fixed charge. The insulator has just enough extra anions to take the electrons of the faces' cut bonds. The insulator was melted and quenched between the faces by the learned potential PET-MAD, with every mass set to 25 u, under restraints that keep the channel whole, its back bonds free of anions, the anions apart and the film unpolarised. Then r²SCAN relaxed it for up to about eight steps at one k-point, with the channel's inner planes held, and lined up the two sides by the potentials at their atoms. The insulator's edges are medians over 6 cells of the glass alone, which PET-MAD quenched and r²SCAN relaxed. They are from PBE0 with 1/ε∞ of exact exchange, in one snapshot of PET-MAD's zero-point and 300 K vibrations. The channel's edges are HSE06's at r²SCAN's lattice, with the valence edge raised as spin–orbit coupling raises r²SCAN's. The code is our DFT code, but for the channel's lattice and spin–orbit shift and the glass's ε∞, which are VASP's.", "check_against_measurements": {"summary": "This method failed its check, against internal photoemission from one group on 12 channels and photoemission from seven groups on silicon. Between channels, a change in the insulator's conduction edge over the channel's valence edge was 0.68 eV off (root mean square), where 0.5 was allowed and predicting no change gives 0.70. A change of insulator was 0.69 eV off for electrons, against 0.64, and 0.87 for holes, against 0.92. Without silica, both were about twice as far off as predicting no change. Against internal photoemission, the conduction edges of insulators other than silica lay 0.5 eV too low on silicon, on average, and 0.5 eV too high on germanium. Barriers for holes were 0.7 eV too high on average, and Al₂O₃'s and HfO₂'s on silicon 0.9 to 2.3 eV too high. Nine of the alloy channels weren't compared, SiGe among them. The channel's gap, which the barrier for electrons subtracts, is unchecked, as are the density, the permittivity and the bonds.", "properties": {}}, "caveats": ["The potential feels no long-range field, and it sets where the ions near the interface end up, and so the interface's dipole. Melting eight pairs again in r²SCAN moved their mean barriers by up to 0.7 eV, and the standard errors leave that out.", "A stack has a gap if r²SCAN gives it over 0.3 eV at its one k-point. The others are averaged in, and the mean is unsound if they are the majority.", "By our own rule, a cell is partly crystallised if its cations' strongest Bragg peak is over half a perfect crystal's. Glassy ones have 0.15 to 0.4 of it, and some lie between.", "The hybrid's gaps of these glasses can miss those of real films by about 2 eV either way. Silica's is 9.9 eV against a measured 8.9 (Afanas'ev and Stesmans, 2000)."], "against_photoemission": "This very pair wasn't compared. In the check's TiO₂ on Si, the barrier for holes is 1.13 eV above one group's measured value. Nitrogen moves the valence edge, and this design may miss by another amount.", "this_stack": {"electron_barrier_ev": -0.067, "hole_barrier_ev": 2.745, "r2scan_gap_at_one_k_point_ev": 0.176}, "mean_of_all_stacks": {"electron_barrier_ev": 0.065, "hole_barrier_ev": 2.613, "percent_with_a_gap": 50.0}, "partly_crystallised": false, "strongest_bragg_peak_of_the_cations": 0.235, "mean_atom_of_the_channel_faces": {"bonds_to_insulator_anions": 2.0, "bonds_to_insulator_cations": 0.0, "bonds_along_the_face": 0.0, "share_with_under_four_bonds": 0.0}, "largest_force_left_ev_angstrom": 0.117, "quench_ps": 13.8, "structure_from_learned_potential": {"lattice_angstrom": [[10.88, 0.0, 0.0], [0.0, 10.88, 0.0], [0.0, 0.0, 29.51]], "sites_fractional": [["Si", 0.9709, 0.9866, 0.4635], ["Si", 0.2637, 0.2621, 0.4667], ["Si", 0.9846, 0.4819, 0.4611], ["Si", 0.2707, 0.7733, 0.4631], ["Si", 0.4766, 0.9833, 0.4581], ["Si", 0.7845, 0.2802, 0.466], ["Si", 0.469, 0.4755, 0.4662], ["Si", 0.7807, 0.7685, 0.467], ["Si", 0.1242, 0.3685, 0.4167], ["Si", 0.3688, 0.1269, 0.4152], ["Si", 0.1193, 0.8769, 0.4187], ["Si", 0.3748, 0.6247, 0.4171], ["Si", 0.6274, 0.3792, 0.4211], ["Si", 0.8719, 0.1297, 0.4159], ["Si", 0.6292, 0.8703, 0.4185], ["Si", 0.876, 0.6261, 0.4162], ["Si", 0.0008, 0.2476, 0.3691], ["Si", 0.2456, 0.9989, 0.3699], ["Si", 0.0014, 0.7495, 0.37], ["Si", 0.2479, 0.4994, 0.3705], ["Si", 0.5033, 0.2523, 0.3715], ["Si", 0.7469, 0.0008, 0.3704], ["Si", 0.5025, 0.7484, 0.3704], ["Si", 0.7471, 0.502, 0.3708], ["Si", 0.125, 0.125, 0.3226], ["Si", 0.375, 0.375, 0.3226], ["Si", 0.125, 0.625, 0.3226], ["Si", 0.375, 0.875, 0.3226], ["Si", 0.625, 0.125, 0.3226], ["Si", 0.875, 0.375, 0.3226], ["Si", 0.625, 0.625, 0.3226], ["Si", 0.875, 0.875, 0.3226], ["Si", 0.0, 0.0, 0.2765], ["Si", 0.25, 0.25, 0.2765], ["Si", 0.0, 0.5, 0.2765], ["Si", 0.25, 0.75, 0.2765], ["Si", 0.5, 0.0, 0.2765], ["Si", 0.75, 0.25, 0.2765], ["Si", 0.5, 0.5, 0.2765], ["Si", 0.75, 0.75, 0.2765], ["Si", 0.125, 0.375, 0.2304], ["Si", 0.375, 0.125, 0.2304], ["Si", 0.125, 0.875, 0.2304], ["Si", 0.375, 0.625, 0.2304], ["Si", 0.625, 0.375, 0.2304], ["Si", 0.875, 0.125, 0.2304], ["Si", 0.625, 0.875, 0.2304], ["Si", 0.875, 0.625, 0.2304], ["Si", 0.0, 0.25, 0.1843], ["Si", 0.25, 0.0, 0.1843], ["Si", 0.0, 0.75, 0.1843], ["Si", 0.25, 0.5, 0.1843], ["Si", 0.5, 0.25, 0.1843], ["Si", 0.75, 0.0, 0.1843], ["Si", 0.5, 0.75, 0.1843], ["Si", 0.75, 0.5, 0.1843], ["Si", 0.125, 0.125, 0.1383], ["Si", 0.375, 0.375, 0.1383], ["Si", 0.125, 0.625, 0.1383], ["Si", 0.375, 0.875, 0.1383], ["Si", 0.625, 0.125, 0.1383], ["Si", 0.875, 0.375, 0.1383], ["Si", 0.625, 0.625, 0.1383], ["Si", 0.875, 0.875, 0.1383], ["Si", 0.0001, 0.9996, 0.0888], ["Si", 0.2498, 0.2524, 0.0915], ["Si", 0.9966, 0.5037, 0.0941], ["Si", 0.2411, 0.7593, 0.0926], ["Si", 0.5003, 0.0016, 0.0923], ["Si", 0.7524, 0.248, 0.0914], ["Si", 0.4999, 0.4999, 0.0924], ["Si", 0.7513, 0.7501, 0.0905], ["Si", 0.1208, 0.3825, 0.049], ["Si", 0.3802, 0.1315, 0.0454], ["Si", 0.1296, 0.8847, 0.0392], ["Si", 0.366, 0.628, 0.0518], ["Si", 0.6343, 0.3826, 0.0464], ["Si", 0.8741, 0.123, 0.042], ["Si", 0.622, 0.8744, 0.0455], ["Si", 0.8779, 0.6226, 0.0448], ["Si", 0.9836, 0.2772, 0.0018], ["Si", 0.2883, 0.9944, 0.9933], ["Si", 0.0259, 0.7226, 0.9996], ["Si", 0.2341, 0.5203, 0.003], ["Si", 0.5329, 0.2374, 0.0021], ["Si", 0.724, 0.0144, 0.9972], ["Si", 0.4698, 0.764, 0.0052], ["Si", 0.7733, 0.4835, 0.9948], ["O", 0.8263, 0.1929, 0.8061], ["Sc", 0.1883, 0.8881, 0.6217], ["O", 0.1443, 0.6008, 0.8554], ["O", 0.7776, 0.5782, 0.6489], ["O", 0.0338, 0.9801, 0.5959], ["O", 0.9603, 0.7555, 0.951], ["N", 0.1086, 0.4902, 0.7709], ["Sc", 0.937, 0.6615, 0.618], ["Ti", 0.1385, 0.6098, 0.5505], ["O", 0.4183, 0.8525, 0.8734], ["Sc", 0.3111, 0.4814, 0.8529], ["Sc", 0.5188, 0.5103, 0.9435], ["Ti", 0.8946, 0.1825, 0.8609], ["O", 0.5325, 0.8145, 0.5408], ["O", 0.5156, 0.0139, 0.5988], ["Ti", 0.0047, 0.5647, 0.7262], ["Ti", 0.4493, 0.211, 0.8125], ["Ti", 0.1928, 0.2155, 0.8341], ["O", 0.6693, 0.9519, 0.7901], ["O", 0.8193, 0.5814, 0.8352], ["Ti", 0.611, 0.3058, 0.6194], ["O", 0.7651, 0.7738, 0.7357], ["Sc", 0.9456, 0.8412, 0.7196], ["O", 0.3319, 0.9319, 0.6741], ["O", 0.3613, 0.8055, 0.5992], ["O", 0.7301, 0.2075, 0.5106], ["Sc", 0.8206, 0.4062, 0.6757], ["O", 0.4845, 0.4373, 0.6188], ["O", 0.0286, 0.158, 0.6805], ["O", 0.2156, 0.3289, 0.8816], ["Ti", 0.6247, 0.2434, 0.7087], ["N", 0.6294, 0.4043, 0.6843], ["O", 0.1009, 0.234, 0.772], ["Ti", 0.6276, 0.1154, 0.5464], ["O", 0.308, 0.4417, 0.9643], ["O", 0.1726, 0.8353, 0.7913], ["Sc", 0.5003, 0.7085, 0.8478], ["N", 0.5838, 0.9705, 0.6978], ["Ti", 0.2593, 0.8646, 0.7337], ["O", 0.0687, 0.2369, 0.9598], ["O", 0.6019, 0.6762, 0.7838], ["O", 0.9974, 0.5184, 0.5804], ["Sc", 0.9297, 0.3226, 0.7717], ["Sc", 0.4229, 0.6312, 0.7429], ["O", 0.8554, 0.0055, 0.8629], ["Ti", 0.364, 0.354, 0.6648], ["Sc", 0.486, 0.8423, 0.6513], ["O", 0.5921, 0.0532, 0.8878], ["O", 0.9951, 0.6885, 0.681], ["O", 0.525, 0.6725, 0.6838], ["Sc", 0.4165, 0.6643, 0.554], ["O", 0.4939, 0.5283, 0.5177], ["O", 0.9616, 0.5442, 0.9048], ["Ti", 0.2299, 0.3684, 0.7501], ["O", 0.9546, 0.7707, 0.8618], ["O", 0.3785, 0.8742, 0.9889], ["N", 0.2442, 0.2561, 0.6975], ["O", 0.963, 0.3518, 0.8407], ["Ti", 0.4199, 0.9503, 0.5576], ["Ti", 0.1886, 0.6624, 0.7922], ["O", 0.2533, 0.719, 0.5148], ["O", 0.3657, 0.8879, 0.4765], ["Ti", 0.6084, 0.5595, 0.6496], ["O", 0.628, 0.1288, 0.9823], ["O", 0.0697, 0.5602, 0.4966], ["O", 0.0578, 0.1197, 0.8559], ["O", 0.4759, 0.2225, 0.6649], ["Sc", 0.3755, 0.3733, 0.5544], ["O", 0.7682, 0.3615, 0.6042], ["N", 0.5164, 0.0435, 0.5097], ["O", 0.9649, 0.6928, 0.7691], ["Sc", 0.7963, 0.0616, 0.7566], ["Ti", 0.0767, 0.7346, 0.8998], ["N", 0.7096, 0.5353, 0.9466], ["O", 0.509, 0.2994, 0.9505], ["O", 0.1054, 0.7313, 0.5935], ["Sc", 0.8068, 0.6542, 0.9055], ["O", 0.8343, 0.9746, 0.6895], ["Ti", 0.7861, 0.6359, 0.7752], ["N", 0.0152, 0.056, 0.5134], ["Sc", 0.9147, 0.3634, 0.5606], ["Sc", 0.0302, 0.9312, 0.8349], ["O", 0.5852, 0.633, 0.5917], ["Ti", 0.6144, 0.2109, 0.9055], ["Ti", 0.9808, 0.5186, 0.8477], ["O", 0.7545, 0.9475, 0.949], ["O", 0.7798, 0.2275, 0.9039], ["Ti", 0.1082, 0.2829, 0.6525], ["N", 0.8486, 0.497, 0.7427], ["O", 0.7257, 0.6942, 0.5104], ["O", 0.2591, 0.038, 0.7496], ["O", 0.8541, 0.7882, 0.5788], ["N", 0.3708, 0.3639, 0.4831], ["N", 0.5239, 0.1847, 0.7558], ["N", 0.3225, 0.1078, 0.8418], ["Ti", 0.7153, 0.9393, 0.8882], ["O", 0.7965, 0.2455, 0.7246], ["O", 0.22, 0.2185, 0.5185], ["Ti", 0.9048, 0.9441, 0.555], ["O", 0.6626, 0.8409, 0.6259], ["O", 0.4302, 0.829, 0.7497], ["O", 0.2402, 0.691, 0.7285], ["O", 0.4637, 0.5475, 0.8817], ["N", 0.8903, 0.3802, 0.4899], ["O", 0.0399, 0.2444, 0.5906], ["Ti", 0.3069, 0.97, 0.8863], ["Ti", 0.6755, 0.7563, 0.5666], ["N", 0.1592, 0.8743, 0.888], ["N", 0.288, 0.0683, 0.9426], ["Ti", 0.119, 0.113, 0.556], ["O", 0.1392, 0.6272, 0.9809], ["O", 0.6774, 0.7779, 0.8781], ["O", 0.5014, 0.6796, 0.9629], ["O", 0.2778, 0.5335, 0.5677], ["O", 0.5482, 0.283, 0.8566], ["N", 0.3221, 0.3313, 0.8023], ["O", 0.6887, 0.1706, 0.6492], ["O", 0.0179, 0.4128, 0.6794], ["O", 0.2593, 0.0119, 0.573], ["O", 0.2591, 0.3318, 0.6164], ["O", 0.1127, 0.9134, 0.6963], ["Sc", 0.4041, 0.0871, 0.7073], ["O", 0.5331, 0.2523, 0.5675], ["Ti", 0.6103, 0.8507, 0.7492], ["N", 0.3473, 0.6224, 0.8069], ["Ti", 0.095, 0.0787, 0.7308], ["Ti", 0.7058, 0.993, 0.6518], ["O", 0.8765, 0.3746, 0.9872], ["O", 0.7631, 0.0229, 0.5745], ["Sc", 0.2401, 0.2586, 0.9426], ["N", 0.9742, 0.9988, 0.7659], ["N", 0.874, 0.8814, 0.4895], ["O", 0.3499, 0.465, 0.7145]]}, "structure_after_r2scan": {"lattice_angstrom": [[10.88, 0.0, 0.0], [0.0, 10.88, 0.0], [0.0, 0.0, 29.51]], "sites_fractional": [["Si", 0.9719, 0.9855, 0.4614], ["Si", 0.2639, 0.2599, 0.4644], ["Si", 0.9836, 0.4797, 0.4586], ["Si", 0.2721, 0.7715, 0.4611], ["Si", 0.4771, 0.9811, 0.4554], ["Si", 0.7836, 0.2781, 0.4641], ["Si", 0.4713, 0.4741, 0.4638], ["Si", 0.7803, 0.7676, 0.4648], ["Si", 0.1239, 0.3669, 0.4157], ["Si", 0.3691, 0.1254, 0.4138], ["Si", 0.12, 0.8751, 0.418], ["Si", 0.3756, 0.6234, 0.416], ["Si", 0.6279, 0.378, 0.4199], ["Si", 0.8721, 0.1287, 0.4148], ["Si", 0.6297, 0.8686, 0.4173], ["Si", 0.8758, 0.6253, 0.4152], ["Si", 0.0005, 0.2474, 0.3681], ["Si", 0.2455, 0.9975, 0.369], ["Si", 0.0012, 0.749, 0.3692], ["Si", 0.2476, 0.4985, 0.3697], ["Si", 0.5032, 0.2522, 0.3705], ["Si", 0.7472, 0.0, 0.3695], ["Si", 0.5017, 0.7477, 0.3694], ["Si", 0.7472, 0.501, 0.3698], ["Si", 0.125, 0.125, 0.3226], ["Si", 0.375, 0.375, 0.3226], ["Si", 0.125, 0.625, 0.3226], ["Si", 0.375, 0.875, 0.3226], ["Si", 0.625, 0.125, 0.3226], ["Si", 0.875, 0.375, 0.3226], ["Si", 0.625, 0.625, 0.3226], ["Si", 0.875, 0.875, 0.3226], ["Si", 0.0, 0.0, 0.2765], ["Si", 0.25, 0.25, 0.2765], ["Si", 0.0, 0.5, 0.2765], ["Si", 0.25, 0.75, 0.2765], ["Si", 0.5, 0.0, 0.2765], ["Si", 0.75, 0.25, 0.2765], ["Si", 0.5, 0.5, 0.2765], ["Si", 0.75, 0.75, 0.2765], ["Si", 0.125, 0.375, 0.2304], ["Si", 0.375, 0.125, 0.2304], ["Si", 0.125, 0.875, 0.2304], ["Si", 0.375, 0.625, 0.2304], ["Si", 0.625, 0.375, 0.2304], ["Si", 0.875, 0.125, 0.2304], ["Si", 0.625, 0.875, 0.2304], ["Si", 0.875, 0.625, 0.2304], ["Si", 0.0, 0.25, 0.1843], ["Si", 0.25, 0.0, 0.1843], ["Si", 0.0, 0.75, 0.1843], ["Si", 0.25, 0.5, 0.1843], ["Si", 0.5, 0.25, 0.1843], ["Si", 0.75, 0.0, 0.1843], ["Si", 0.5, 0.75, 0.1843], ["Si", 0.75, 0.5, 0.1843], ["Si", 0.125, 0.125, 0.1383], ["Si", 0.375, 0.375, 0.1383], ["Si", 0.125, 0.625, 0.1383], ["Si", 0.375, 0.875, 0.1383], ["Si", 0.625, 0.125, 0.1383], ["Si", 0.875, 0.375, 0.1383], ["Si", 0.625, 0.625, 0.1383], ["Si", 0.875, 0.875, 0.1383], ["Si", 0.002, 0.9977, 0.089], ["Si", 0.2509, 0.2515, 0.0912], ["Si", 0.9981, 0.5024, 0.0937], ["Si", 0.243, 0.7569, 0.092], ["Si", 0.5009, 0.0001, 0.0919], ["Si", 0.753, 0.247, 0.0915], ["Si", 0.5, 0.4996, 0.092], ["Si", 0.7519, 0.7488, 0.0902], ["Si", 0.1228, 0.3812, 0.048], ["Si", 0.3788, 0.1284, 0.044], ["Si", 0.1293, 0.8811, 0.0382], ["Si", 0.3682, 0.6267, 0.0501], ["Si", 0.6329, 0.3799, 0.0459], ["Si", 0.8772, 0.1232, 0.0426], ["Si", 0.6214, 0.8718, 0.0447], ["Si", 0.8768, 0.6191, 0.0437], ["Si", 0.9858, 0.2748, 0.001], ["Si", 0.2879, 0.9897, 0.9918], ["Si", 0.0257, 0.7189, 0.9986], ["Si", 0.2351, 0.5192, 0.0015], ["Si", 0.5333, 0.2329, 0.0016], ["Si", 0.7278, 0.0143, 0.9993], ["Si", 0.4706, 0.7626, 0.0027], ["Si", 0.7744, 0.476, 0.9947], ["O", 0.8273, 0.1883, 0.8048], ["Sc", 0.1912, 0.8819, 0.6178], ["O", 0.1421, 0.5924, 0.8535], ["O", 0.7773, 0.5723, 0.6457], ["O", 0.0367, 0.9767, 0.593], ["O", 0.9597, 0.7514, 0.9495], ["N", 0.1137, 0.488, 0.7661], ["Sc", 0.939, 0.6559, 0.615], ["Ti", 0.1382, 0.6041, 0.5477], ["O", 0.4196, 0.8471, 0.8708], ["Sc", 0.3123, 0.4749, 0.8538], ["Sc", 0.5169, 0.5063, 0.9445], ["Ti", 0.8937, 0.1747, 0.8599], ["O", 0.5338, 0.8093, 0.5383], ["O", 0.5157, 0.0095, 0.5955], ["Ti", 0.0041, 0.561, 0.7238], ["Ti", 0.4469, 0.2034, 0.8103], ["Ti", 0.1913, 0.2114, 0.8331], ["O", 0.6703, 0.9498, 0.7845], ["O", 0.8201, 0.5772, 0.8341], ["Ti", 0.6071, 0.3029, 0.6163], ["O", 0.763, 0.7642, 0.7323], ["Sc", 0.9442, 0.8361, 0.7173], ["O", 0.3323, 0.9203, 0.6713], ["O", 0.36, 0.8013, 0.5953], ["O", 0.7316, 0.2054, 0.5096], ["Sc", 0.8206, 0.4002, 0.6735], ["O", 0.4851, 0.4337, 0.6175], ["O", 0.029, 0.1531, 0.6783], ["O", 0.2166, 0.3217, 0.8811], ["Ti", 0.624, 0.2414, 0.7069], ["N", 0.6297, 0.4012, 0.6831], ["O", 0.1029, 0.232, 0.7704], ["Ti", 0.6293, 0.1104, 0.5445], ["O", 0.3085, 0.4424, 0.9617], ["O", 0.17, 0.8299, 0.7883], ["Sc", 0.5059, 0.7025, 0.8486], ["N", 0.5796, 0.9628, 0.6936], ["Ti", 0.2602, 0.8589, 0.7319], ["O", 0.0694, 0.2311, 0.9585], ["O", 0.6019, 0.671, 0.7828], ["O", 0.9955, 0.5128, 0.5772], ["Sc", 0.9302, 0.318, 0.771], ["Sc", 0.425, 0.6266, 0.7419], ["O", 0.8558, 0.9994, 0.8614], ["Ti", 0.3613, 0.3495, 0.6628], ["Sc", 0.4867, 0.8335, 0.6462], ["O", 0.5927, 0.0414, 0.8906], ["O", 0.9955, 0.6844, 0.6786], ["O", 0.5263, 0.6702, 0.6825], ["Sc", 0.416, 0.6558, 0.5507], ["O", 0.497, 0.5226, 0.5159], ["O", 0.96, 0.5382, 0.906], ["Ti", 0.2323, 0.3642, 0.7487], ["O", 0.9595, 0.7645, 0.8599], ["O", 0.3784, 0.8707, 0.9847], ["N", 0.2419, 0.2555, 0.6951], ["O", 0.9647, 0.3469, 0.8394], ["Ti", 0.4209, 0.9458, 0.5536], ["Ti", 0.1911, 0.6567, 0.7911], ["O", 0.2528, 0.716, 0.5128], ["O", 0.3664, 0.8871, 0.4752], ["Ti", 0.6084, 0.5561, 0.6479], ["O", 0.6317, 0.1267, 0.9814], ["O", 0.0689, 0.5588, 0.494], ["O", 0.0573, 0.1136, 0.8536], ["O", 0.4741, 0.2197, 0.6631], ["Sc", 0.37, 0.3621, 0.5498], ["O", 0.7644, 0.3572, 0.6018], ["N", 0.5185, 0.0406, 0.5071], ["O", 0.9613, 0.6885, 0.7663], ["Sc", 0.798, 0.0595, 0.7544], ["Ti", 0.0781, 0.7302, 0.8987], ["N", 0.7083, 0.5272, 0.9463], ["O", 0.5064, 0.2922, 0.9494], ["O", 0.1061, 0.7257, 0.5912], ["Sc", 0.8053, 0.648, 0.9085], ["O", 0.8306, 0.9701, 0.6882], ["Ti", 0.7866, 0.6299, 0.7735], ["N", 0.016, 0.0564, 0.5112], ["Sc", 0.9114, 0.3575, 0.5577], ["Sc", 0.0313, 0.9256, 0.833], ["O", 0.58, 0.6317, 0.591], ["Ti", 0.6125, 0.2016, 0.9057], ["Ti", 0.9772, 0.5134, 0.8491], ["O", 0.7662, 0.9462, 0.9514], ["O", 0.7772, 0.2219, 0.902], ["Ti", 0.1065, 0.2808, 0.65], ["N", 0.8488, 0.4913, 0.7409], ["O", 0.726, 0.6911, 0.5081], ["O", 0.2615, 0.0342, 0.7457], ["O", 0.8558, 0.7834, 0.576], ["N", 0.372, 0.3623, 0.4793], ["N", 0.52, 0.1795, 0.753], ["N", 0.3192, 0.0995, 0.8385], ["Ti", 0.7213, 0.9346, 0.892], ["O", 0.7963, 0.2417, 0.7229], ["O", 0.2251, 0.2209, 0.5179], ["Ti", 0.9062, 0.9389, 0.5523], ["O", 0.6649, 0.8385, 0.6226], ["O", 0.4303, 0.8252, 0.7482], ["O", 0.2449, 0.6851, 0.7276], ["O", 0.4659, 0.54, 0.8812], ["N", 0.8898, 0.3781, 0.4874], ["O", 0.0376, 0.2407, 0.5888], ["Ti", 0.3091, 0.9655, 0.8848], ["Ti", 0.6758, 0.7505, 0.5639], ["N", 0.1611, 0.8688, 0.8852], ["N", 0.2868, 0.0624, 0.9403], ["Ti", 0.1187, 0.1095, 0.5545], ["O", 0.1398, 0.6253, 0.9788], ["O", 0.6818, 0.7747, 0.8798], ["O", 0.5039, 0.6798, 0.9595], ["O", 0.2774, 0.5258, 0.5639], ["O", 0.5471, 0.2676, 0.8551], ["N", 0.3227, 0.3266, 0.8017], ["O", 0.686, 0.1676, 0.6478], ["O", 0.0151, 0.4107, 0.6759], ["O", 0.2607, 0.008, 0.5699], ["O", 0.2574, 0.3266, 0.614], ["O", 0.1124, 0.9086, 0.6946], ["Sc", 0.4071, 0.0775, 0.7034], ["O", 0.5316, 0.2484, 0.5651], ["Ti", 0.6097, 0.8451, 0.7457], ["N", 0.3476, 0.6169, 0.8065], ["Ti", 0.0962, 0.0725, 0.7276], ["Ti", 0.7044, 0.9899, 0.6494], ["O", 0.8779, 0.3695, 0.9845], ["O", 0.7646, 0.0179, 0.5721], ["Sc", 0.2416, 0.2535, 0.9431], ["N", 0.9754, 0.9952, 0.7635], ["N", 0.8735, 0.8816, 0.4872], ["O", 0.3535, 0.4597, 0.7134]]}, "definitions": "The barrier for holes is the channel's valence edge less the insulator's, and that for electrons is the insulator's conduction edge less the channel's. By our own rule, the glass's valence edge passes over one filled level for every 20 anions, which in oxides usually puts it 0.2 to 0.7 eV under the highest, and with nitrogen can put it further. Its conduction edge passes over up to as many empty levels that are spread over fewer than ten atoms.", "run_times": ["r²SCAN and HSE06 on the channel's crystal in our DFT code (8 atoms): 26 s on 16 vCPUs (Intel Xeon).", "melt, quench and vibrations of the glass with PET-MAD, 6 runs (106 atoms): 2,267 to 3,290 s each on 4 vCPUs (AMD EPYC).", "r²SCAN relaxation of the glass in our DFT code, 6 runs (106 atoms): 126 to 557 s each on 16 vCPUs (AMD EPYC, Intel Xeon).", "levels of the glass in our DFT code, once with HSE06 and twice with dielectric-dependent PBE0, 6 runs (106 atoms): 236 to 696 s each on 16 vCPUs (AMD EPYC, Intel Xeon).", "melt and quench of the insulator on the channel with PET-MAD, 10 runs (221 atoms): 490 to 2,471 s each on 16 vCPUs (AMD EPYC, Intel Xeon).", "r²SCAN relaxation of the stack in our DFT code, 10 runs (221 atoms): 109 to 397 s each on 16 vCPUs (AMD EPYC, Intel Xeon)."]}